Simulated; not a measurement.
{"formula": "Rb4In2S5", "space_group": "P-1", "property": "refractive index and optical absorption", "method": {"name": "r²SCAN+rVV10 by independent particles, moved to HSE06's gap, without excitons, local fields, phonons or spin–orbit coupling", "program": "dft", "known_error": "In our tests on 54 crystals with direct gaps over 1.2 eV, it missed the refractive index measured below the gap by 3% on average, while Abbe numbers were about a quarter too high, and absorption near the edge was often only half the measured."}, "notes": ["The onsets share the error of HSE06's gap. In our tests on 150 semiconductors to which it gave 1 to 4 eV, HSE06 missed the measured gap by 0.3 eV on average, and was up to about 1 eV too narrow in ionic ones.", "The remaining notes are on the crystal's structure and ground state.", "The gap in r²SCAN+rVV10 is typically 20 to 30% too narrow, by our tests."], "structure": {"cell": {"a": 7.529, "b": 9.31, "c": 10.845, "alpha": 73, "beta": 70.46, "gamma": 85.87}, "sites": [["Rb", "2i", 0.0059, 0.2891, 0.4136], ["Rb", "2i", 0.0399, 0.6845, 0.0479], ["Rb", "2i", 0.27, 0.9716, 0.1616], ["Rb", "2i", 0.3813, 0.3204, 0.5887], ["In", "2i", 0.3761, 0.9078, 0.6714], ["In", "2i", 0.4698, 0.5041, 0.159], ["S", "2i", 0.2279, 0.0221, 0.8498], ["S", "2i", 0.2397, 0.6102, 0.3197], ["S", "2i", 0.2847, 0.0196, 0.4588], ["S", "2i", 0.3002, 0.6319, 0.7325], ["S", "2i", 0.3251, 0.3407, 0.0694]], "relaxed_in": "r²SCAN+rVV10", "starting_structure": "a calculated one from the Materials Project"}, "values": {"refractive_index_at_long_wavelengths": 1.98, "electronic_permittivity": 3.91, "refractive_index_at_589_nm": 2.06, "refractive_index_at_589_nm_by_polarisation": {"at 16° from a": 2.02, "nearly perpendicular to the ac plane": 2.04, "at 36° from c": 2.12}, "birefringence_at_long_wavelengths": 0.084, "birefringence_at_589_nm": 0.101, "abbe_number": 16, "onset_of_direct_absorption_at_1_per_μm_eV": 3.39, "onset_above_band_gap_eV": 0.23, "onset_of_direct_absorption_at_10_per_μm_eV": 4.11, "direct_absorption_at_589_nm_per_μm": 0, "efficiency_of_an_ideal_solar_cell_0.5_μm_thick_by_direct_absorption_percent": 2.1}, "ground_state": {"method": "r²SCAN+rVV10", "program": "dft", "energy_above_hull_meV_per_atom": 1, "magnetic_order": "none"}, "notes_on_the_results": {"notes": ["Every transition is moved up by 0.60 eV, which makes the least direct gap 3.15 eV, as in HSE06. That is also its band gap.", "The transition across r²SCAN+rVV10's least direct gap, at Γ, is weak: its Kane energy 2|p|²/m is 0.81 eV, as a mean over polarisations. The first transition at that point whose mean Kane energy is 1 eV or more lies 0.24 eV higher.", "Some polarisation reaches 1 per μm at 3.19 eV, and at 3.56 eV all of them do, a spread of 0.37 eV. The first polarisation lies at 39° from a and the last at 30° from c, 71° apart.", "Up to 10 eV, the mean ε₂, smoothed, has a peak of 6.9 at 7.0 eV.", "Sunlight (AM1.5G) offers 1.2 mA/cm² above the band gap of 3.15 eV, of which a film 500 nm thick on a mirror, with no reflection at its front, absorbs 0.8. With only the radiative loss of a perfect absorber with that gap, a film's efficiency would be 2.1%."]}, "run_times": {"this_property": ["HSE06 single point with band energies (22 atoms, 18 k-points, bands at 6 k-points): 27 s on 32 vCPUs (AMD EPYC).", "r²SCAN+rVV10 single point with independent-particle optics, 2 runs (22 atoms, 36 k-points): 28 s (1 k-point for the optics, 50 empty bands) and 6.7 min (119 empty bands) on 16 vCPUs (AMD EPYC).", "Together these used 2.1 vCPU-hours."]}}